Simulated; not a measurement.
{"formula": "Fe2CoGa", "space_group": "F-43m", "property": "relaxed structure and ground state", "method": {"name": "r²SCAN+D4", "program": "dft", "in_general": "The crystal is relaxed with density functional theory in a plane-wave PAW code, using r²SCAN+D4, with spin. That is r²SCAN, a meta-GGA functional, with the D4 correction for dispersion forces. DFT starts from a learned potential's guess (PET-MAD or PET-OMat) where that lies near the starting structure, and from the starting structure too where the guess goes far. A few collinear magnetic orders are tried wherever a moment survives, and the relaxation keeps the starting symmetry unless such an order lowers it. All this is at 0 K, for perfectly ordered crystals, without zero-point energy, spin–orbit coupling or a Hubbard U. D4 adds an attraction between pairs of atoms, whose strength goes by their elements, their numbers of neighbours and their estimated charges, and a term for triples. For many elements the pairs' strength can change abruptly with the number of neighbours, which put steps of up to 40 meV per atom in the energies of their measured crystals as we scaled the cells. Such steps turned up with Be, Na, Mg, K, Ca, Cr, Mn, Fe, Co, Ni, Rb, Sr, Tc, Ru, Pd, In, Sn, Cs, Ba, Eu, Re, Os, Tl and Pb, though seldom with some of them. Smaller ones, of up to about 7 meV per atom, also turned up with some of the other elements, most often Mo and W.", "caveats": ["In our tests, without D4, r²SCAN made most magnetic metals' net moments too large, a few by over half. A weak moment can be several times too large, and even a large one may not be real.", "r²SCAN puts the magnetic metals Cr, Fe and Co too low in energy beside many of their compounds, so one that has been made can seem unstable, most of all where that element is among its competing phases. In our tests, the formation energies of CoSb, Co₂P, Zr₂Co, HfCo₂, FeGe, FeSi and Cr₃Si lay about 0.1 to 0.2 eV per atom above measured ones, but those of Pt's alloys with Cr or Fe (CrPt₃, FePt, FePt₃ and Fe₃Pt) lay about as far below."]}, "notes": ["r²SCAN puts the magnetic metals Cr, Fe and Co too low in energy beside many of their compounds, so one that has been made can seem unstable, most of all where that element is among its competing phases. In our tests, the formation energies of CoSb, Co₂P, Zr₂Co, HfCo₂, FeGe, FeSi and Cr₃Si lay about 0.1 to 0.2 eV per atom above measured ones, but those of Pt's alloys with Cr or Fe (CrPt₃, FePt, FePt₃ and Fe₃Pt) lay about as far below.", "In our tests, without D4, r²SCAN made most magnetic metals' net moments too large, a few by over half. A weak moment can be several times too large, and even a large one may not be real.", "The dispersion term of r²SCAN+D4 can change abruptly with an atom's number of neighbours. As we scaled measured crystals' cells, this put steps of up to 39 meV per atom in the energies of some with Fe, and of up to 9 meV per atom in the energies of some with Co. We didn't check this crystal or its elements' references for such a step. One could make its cell and energy wrong."], "structure": {"cell": {"a": 5.709}, "sites": [["Fe", "4a", 0, 0, 0], ["Fe", "4c", 0.25, 0.25, 0.25], ["Co", "4b", 0.5, 0.5, 0.5], ["Ga", "4d", 0.75, 0.75, 0.75]], "relaxed_in": "r²SCAN+D4", "starting_structure": "a calculated one from the Materials Project", "before_relaxation": {"space_group": "F-43m", "cell": {"a": 5.711}, "sites": [["Fe", "4a", 0, 0, 0], ["Fe", "4c", 0.25, 0.25, 0.25], ["Co", "4b", 0.5, 0.5, 0.5], ["Ga", "4d", 0.75, 0.75, 0.75]]}}, "values": {"volume_Å3_per_atom": 11.63, "density_g_per_cm3": 8.58, "formation_energy_eV_per_atom": -0.134, "band_gap_eV": 0.0, "magnetic_order": "ferromagnetic", "net_spin_moment_μB_per_formula_unit": 6.37, "largest_atomic_spin_moment_μB": 2.77}, "notes_on_the_results": {"notes": ["Relaxed Fe₂CoGa: space group F-43m, 4 atoms in the primitive cell, 11.63 Å³ per atom, 8.58 g/cm³", "Neighbours: Fe1 has 4 Fe at 2.47 Å, 4 Ga at 2.47 Å and 6 Co at 2.85 Å. Fe2 has 4 Fe at 2.47 Å, 4 Co at 2.47 Å and 6 Ga at 2.85 Å. Co has 10 Fe (4 at 2.47 and 6 at 2.85 Å) and 4 Ga at 2.47 Å. Ga has 10 Fe (4 at 2.47 and 6 at 2.85 Å) and 4 Co at 2.47 Å.", "Formation energy: −0.134 eV per atom, from ferromagnetic bcc Fe (space group Im-3m), ferromagnetic fcc Co (space group Fm-3m; r²SCAN+D4 puts this form 26 meV per atom lower than hcp Co) and α-Ga (space group Cmce).", "Magnetism: ferromagnetic, with a net moment of 6.37 μB per formula unit (μ₀M = 1.595 T). The moments within atomic spheres, whose radii are about 0.4 of each atom's shortest bond and so grow with it, are Fe1 2.48, Fe2 2.77, Co 1.53, Ga −0.08 μB.", "This is the lowest state found from 12 collinear starts. On the structure relaxed from parallel spins, rougher runs with fewer k-points give the states these energies in meV per Fe or Co atom, by the share of pairs that are opposed: parallel, 0; 1/4 of Fe1–Fe2 at 2.47 Å and 1/3 of Co–Fe1 at 2.85 Å, +97; 1/4 of Fe1–Fe2 at 2.47 Å and half of Co–Fe1 at 2.85 Å, +108. With each relaxed and with the full k-points, the best other state of short period lies 105 meV per Fe or Co atom higher. An order that turns over less often, as with two layers up and two down, or unevenly, as with one spin in four, lies closer to parallel spins, at +75 meV per Fe or Co atom with the full k-points, but isn't counted as the best other state. The list leaves out further states, from +172 up.", "Band gap (r²SCAN+D4): none, so it is a metal. The density of states at the Fermi level, averaged over about 0.1 eV, is 0.69 per eV per atom. Its spin polarisation is 50%, in favour of the minority spin."]}, "run_times": {"this_calculation": ["The learned potential PET-OMat, first guess at the structure, which DFT may not use (4 atoms): 11 s on 4 vCPUs (AMD EPYC).", "r²SCAN+D4 single point, 8 runs: from 7 s (4 atoms, 9×9×9 k-mesh, light settings) to 38 s (8 atoms, 864 k-points, spin-polarised) on 4 vCPUs (Intel Xeon), summing to 2.3 min.", "r²SCAN+D4 single point, 2 runs (16 atoms, spin-polarised): 12 s (216 k-points, light settings) and 24 s (490 k-points) on 16 vCPUs (AMD EPYC).", "r²SCAN+D4 relaxation (4 atoms, 9×9×9 k-mesh, spin-polarised, 5 steps): 9 s on 4 vCPUs (Intel Xeon).", "r²SCAN+D4 relaxation, 5 runs (spin-polarised): from 9 s (4 atoms, 17×17×17 k-mesh, 4 steps) to 29 s (16 atoms, 210 k-points, 6 steps) on 16 vCPUs, summing to 86 s.", "r²SCAN+D4 single point, 6 runs (spin-polarised, light settings): from 41 s (4 atoms, 9×9×9 k-mesh) to 4.5 min (8 atoms, 432 k-points) on 4 vCPUs (Intel Xeon), summing to 12 min.", "r²SCAN+D4 single point with band energies (4 atoms, 17×17×17 k-mesh, bands at 145 k-points, spin-polarised): 29 s on 4 vCPUs (Intel Xeon).", "Together these used 95 vCPU-minutes."]}}